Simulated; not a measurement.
{"formula": "Li2TlAlSe4", "space_group": "I-4", "property": "band gap", "method": {"name": "HSE06, without phonons or spin–orbit coupling, but for the values that name the coupling", "program": "dft", "known_error": "In our tests on 150 semiconductors to which it gave 1 to 4 eV, HSE06 missed the measured gap by 0.3 eV on average, and was up to about 1 eV too narrow in ionic ones."}, "notes": ["The change that spin–orbit coupling makes to the gap is from HSE06 made self-consistent with it.", "In our tests on 16 gaps under 4 eV, HSE06 with the coupling was 0.2 eV narrower than measured on average, and it can be 1 eV narrower in an ionic crystal."], "structure": {"cell": {"a": 5.909, "c": 11.353}, "sites": [["Li", "2a", 0, 0, 0], ["Li", "2c", 0, 0.5, 0.25], ["Tl", "2b", 0, 0, 0.5], ["Al", "2d", 0, 0.5, 0.75], ["Se", "8g", 0.2277, 0.2502, 0.8656]], "relaxed_in": "r²SCAN+rVV10", "starting_structure": "a calculated one from the Open Quantum Materials Database"}, "values": {"band_gap_eV": 2.44, "gap_type": "direct", "valence_top_at": "Γ", "conduction_bottom_at": "Γ", "least_direct_gap_eV": 2.44, "band_gap_with_spin_orbit_eV": 2.3, "least_direct_gap_with_spin_orbit_eV": 2.3}, "ground_state": {"method": "r²SCAN+rVV10", "program": "dft", "energy_above_hull_meV_per_atom": 0, "band_gap_eV": 1.92, "band_gap_with_spin_orbit_eV": 1.81, "magnetic_order": "none"}, "run_times": {"this_property": ["HSE06 single point with band energies (8 atoms, 4×4×4 k-mesh, bands at 2 k-points): 28 s on 16 vCPUs (Intel Xeon).", "HSE06 single point (8 atoms, 16 k-points): 12 s on 16 vCPUs (Intel Xeon).", "HSE06+SOC single point (8 atoms, 16 k-points): 47 s on 16 vCPUs (Intel Xeon).", "Together these used 23 vCPU-minutes."]}}